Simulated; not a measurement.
{"formula": "TiNb2Se6", "space_group": "C2/m", "property": "optical response and colour of a metal", "method": {"name": "r²SCAN+rVV10", "program": "dft", "known_error": "In our tests on 21 metals, its reflectance near 633 nm missed the measured one by 4 percentage points in the median, but by 19 to 28 in copper, TiN and AuAl₂, and in an earlier test by 38 in VN."}, "notes": ["The spectrum is that of independent particles, without local fields or spin–orbit coupling. The free electrons' damping isn't calculated, but taken as 0.1 eV. The transitions between bands are smeared by 0.1 eV, and their lifetimes, which would smooth peaks and dips, are left out.", "A reflectance is a flat surface's at normal incidence, and the colour is that of its mirror reflection in daylight. They and ε are means over polarisations. The film is free-standing and has that mean ε, and the sunlight is AM1.5G. The sphere is far smaller than the wavelength, and a value for a range is a mean over photon energy. The dip is the lowest clear local minimum from 390 to 750 nm, and its place is only rough.", "Local fields would change ε most for light polarised perpendicular to its layers.", "The lowest plasmon is taken as the first energy at which ε₁ rises through zero with an ε₂ under 2, or under 5 if that zero is sharp. The strongest peak of energy loss can lie far higher. Over 8 eV ε₁ often grazes zero, so the plasmon can be many eV wide, and another zero could have counted. Its energy hasn't been tested against measurement."], "values": {"unscreened_plasma_energy_of_free_electrons_eV": 3.38, "least_unscreened_plasma_energy_over_polarisations_eV": 1.47, "polarisation_of_plasmon_and_onset": "in the direction in which the crystal conducts best", "lowest_plasmon_eV": 20.41, "interband_onset_eV": null, "reflectance_percent": {"450 nm": 25, "550 nm": 32, "633 nm": 43, "650 nm": 44}, "permittivity_at_633_nm": {"ε1": 0.42, "ε2": 6.6}, "dip_in_reflectance": {"wavelength_nm": 480, "reflectance_percent": 22}, "interband_ε2": {"0.5 eV": 19, "0.75 eV": 17, "1 eV": 16, "1.25 eV": 15, "1.5 eV": 12, "2 eV": 6.1, "3 eV": 5.7, "5 eV": 11}, "colour_CIELAB": {"L*": 64, "a*": 10, "b*": 12, "C*": 16}, "sunlight_absorbed_by_an_opaque_piece_percent": 57, "daylight_through_a_10_nm_film_percent": 60, "width_of_hyperbolic_range_eV": 0.16, "absorption_of_a_small_sphere_in_water_um2_per_um3": {"400 to 700 nm": 18, "700 to 1350 nm": 7.3}, "mean_interband_ε2_from_800_to_2500_nm": 16}, "structure": {"cell": {"a": 13.815, "b": 3.501, "c": 8.689, "beta": 109.46}, "sites": [["Ti", "2a", 0, 0, 0], ["Nb", "4i", 0.3305, 0, 0.6631], ["Se", "4i", 0.0249, 0, 0.3058], ["Se", "4i", 0.3122, 0, 0.3563], ["Se", "4i", 0.3615, 0, 0.9755]], "relaxed_in": "r²SCAN+rVV10", "starting_structure": "a calculated one from the Alexandria database"}, "ground_state": {"method": "r²SCAN+rVV10", "program": "dft", "energy_above_hull_meV_per_atom": 35, "magnetic_order": "none"}, "notes_on_the_results": {"notes": ["The free electrons' plasma energy is 3.38 eV (4.2 along b, 3.8 at 45° from c and 1.5 at 25° from a). The plasmon is given for light polarised in the direction in which the crystal conducts best. That polarisation's ε₁ first rises through zero at 2.31 eV, but with an ε₂ of 4.8 that is too damped to count as a plasmon. With such a loss a zero counts only if its width is under a fifth of its energy, and this one's width is 0.85 eV. The lowest zero that is sharp, or has little loss, is the plasmon at 20.41 eV.", "Up to 8 eV, the mean ε₂ of the transitions between bands has a local peak of 12 at 4.3 eV. For light polarised in the direction in which the crystal conducts best, the ε₂ of the transitions between bands is already over 1 at 0.3 eV, the lowest energy that is looked at, so no onset is given. A clear window, in which it stays under 1 just above the plasmon, is looked for only where the plasmon lies under 5 eV.", "At 633 nm, by axis, ε is −3.8 + 8.1i along b, −3.4 + 7.4i at 46° from c and 8.5 + 4.1i at 26° from a. Depending on the polarisation, the reflectance runs from 27 to 51%, a contrast of 24 points.", "Between 0.5 and 5 eV, a small sphere of it in water absorbs with its most prominent peak at 2.20 eV, where its cross-section for each volume is 26 μm² per μm³ and ε is −1.2 + 5.4i for the polarisation that absorbs most. By 5 eV that cross-section has risen further, to 40. The sphere's plasmon needs ε₁ near −3.5 and a small ε₂.", "From 0.50 eV to 0.66 eV the crystal is hyperbolic: ε₁ is negative for one polarisation and positive for another, and in both larger in size than ε₂. The loss matters least at 0.53 eV, where ε is −49 + 33i along b and 7.1 + 4.8i at 27° from a. Its lower end is set by the positive ε₁, and just beyond it ε is 5.0 + 5.1i at 27° from a. Its upper end is set by the negative ε₁, and just beyond it ε is −25 + 25i along b."]}, "run_times": {"this_property": ["r²SCAN+rVV10 single point with independent-particle optics (9 atoms, 288 k-points, 140 bands, k·p interpolation between the k-points): 55 s on 16 vCPUs (AMD EPYC)."]}}